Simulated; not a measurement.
{"formula": "Sc3Co2Zn9", "space_group": "Immm", "property": "relaxed structure and formation energy", "method": {"name": "r²SCAN", "program": "dft", "known_error": "On magnetic metals in our tests, it missed measured formation enthalpies by 0.08 eV per atom and volumes by 2% on average. Its competing phases and elements may have used any of our builds. Put on one zero, their energies agreed within 0.13 meV per atom in nine of ten, but about one magnetic run in fifty ended in another state."}, "notes": ["A learned potential took the relaxation's first steps, and DFT finished it. No distortion of lower symmetry was looked for, except any that an order of spins or orbitals brings, so the crystal may be unstable against one.", "The hull is built from a list of measured and predicted phases of these elements, in the same method. Most of those were relaxed by a learned potential and then loosely by DFT, which in a few left the potential's cell as it was.", "In our tests the cohesive energies of 22 transition metals missed by 0.4 eV per atom on average, and a compound carries its elements' errors in proportion.", "The states at the Fermi level are averaged over about 0.1 eV.", "A label such as Sc1 counts that element's sites, in the structure's order.", "The formation energy is relative to hcp Sc (ferromagnetic in r²SCAN, unlike the real metal; the moments lower that metal by about 40 meV per Sc atom), ferromagnetic fcc Co (lower in r²SCAN than its usual form) and hcp Zn.", "Our list of phases has no other structure of this formula, so none was compared.", "r²SCAN puts the magnetic metals Cr, Fe and Co too low in energy beside many of their compounds, so one that has been made can seem unstable, most of all where that element is among its competing phases. In our tests, the formation energies of CoSb, Co₂P, Zr₂Co, HfCo₂, FeGe, FeSi and Cr₃Si lay about 0.1 to 0.2 eV per atom above measured ones, but those of Pt's alloys with Cr or Fe (CrPt₃, FePt, FePt₃ and Fe₃Pt) lay about as far below.", "r²SCAN can give a metal moments that are too large, or that the real one lacks, and can choose the wrong order."], "values": {"formation_energy_eV_per_atom": -0.251, "energy_above_hull_meV_per_atom": 57, "cohesive_energy_eV_per_atom": 2.74, "band_gap_eV": 0.0, "states_at_fermi_level_per_eV_per_atom": 0.53, "unenhanced_sommerfeld_coefficient_mJ_per_K2_per_mol_of_atoms": 1.25, "density_g_per_cm3": 6.48, "volume_Å3_per_atom": 15.4, "magnetic_order": "antiferromagnetic", "kind_of_order_is_decided_in_this_method": true, "net_moment_μB_per_formula_unit": 0.0, "dimensions_of_bonding": 3, "is_polar": false, "nearest_neighbours_Å": {"Zn–Zn": 2.45, "Co–Zn": 2.48, "Sc–Co": 2.69, "Sc–Zn": 2.86}, "neighbours": {"Sc1": "12 Zn (4 at 2.86 and 8 at 3.02 Å) and 2 Sc at 3.55 Å", "Sc2": "2 Co at 2.69 Å (67° apart), 14 Zn at 2.99 to 3.24 Å and 1 Sc at 3.55 Å", "Co": "8 Zn (2 at 2.48, 2 at 2.57 and 4 at 2.61 Å), 2 Sc at 2.69 Å and 1 Co at 2.97 Å", "Zn1": "4 Zn at 2.46 Å, 4 Co at 2.57 Å and 4 Sc at 3.07 Å", "Zn2": "5 Zn at 2.45 to 2.94 Å, 2 Co at 2.61 Å and 4 Sc (1 at 2.86, 2 at 2.99 and 1 at 3.22 Å)", "Zn3": "4 Zn (3 at 2.45 and 1 at 2.65 Å), 1 Co at 2.48 Å and 5 Sc (2 at 3.00, 2 at 3.02 and 1 at 3.24 Å)"}, "lowest_mixture_of_other_formulas": [{"formula": "ScZn3", "space_group": "Pnma", "share_of_atoms": 0.857, "formation_energy_eV_per_atom": -0.359, "structure_is_by_analogy": true}, {"formula": "Co", "share_of_atoms": 0.143}], "energy_above_that_mixture_meV_per_atom": 57}, "structure": {"cell": {"a": 4.195, "b": 8.865, "c": 11.592}, "sites": [["Sc", "2a", 0, 0, 0], ["Sc", "4i", 0, 0, 0.3064], ["Co", "4h", 0, 0.1677, 0.5], ["Zn", "2d", 0.5, 0, 0.5], ["Zn", "8l", 0, 0.2768, 0.1267], ["Zn", "8l", 0, 0.362, 0.3457]], "relaxed_in": "r²SCAN", "before_relaxation": {"source": "a calculated one from the Alexandria database", "space_group": "Immm", "cell": {"a": 4.239, "b": 9.136, "c": 11.393}, "sites": [["Sc", "2a", 0, 0, 0], ["Sc", "4i", 0, 0, 0.3062], ["Co", "4h", 0, 0.1558, 0.5], ["Zn", "2d", 0.5, 0, 0.5], ["Zn", "8l", 0, 0.2767, 0.127], ["Zn", "8l", 0, 0.3636, 0.3538]]}}, "run_times": {"relaxation_and_ground_state": ["The learned potential PET-OMat, first guess at the structure, which DFT may not use (14 atoms): 14 s on 4 vCPUs (Intel Xeon).", "r²SCAN single point, 5 runs (14 atoms): from 11 s (135 k-points, light settings) to 32 s (135 k-points, spin-polarised, light settings) on 4 vCPUs (AMD EPYC), summing to 1.9 min.", "r²SCAN single point, 14 runs (spin-polarised): from 12 s (14 atoms, 180 k-points, light settings) to 1.9 min (28 atoms, 288 k-points) on 16 vCPUs (AMD EPYC), summing to 7.1 min.", "r²SCAN relaxation, 3 runs (spin-polarised): from 52 s (14 atoms, 192 k-points, 11 steps) to 90 s (28 atoms, 100 k-points, 6 steps) on 16 vCPUs (AMD EPYC), summing to 3.3 min.", "r²SCAN single point with band energies (28 atoms, 288 k-points, bands at 177 k-points, spin-polarised): 2.9 min on 16 vCPUs (AMD EPYC).", "Together these used 3.7 vCPU-hours."]}}